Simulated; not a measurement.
{"formula": "H2O", "space_group": "C222_1", "property": "orbital make-up of the electronic states", "method": {"name": "r²SCAN+rVV10, with Löwdin's projections of the states", "program": "our DFT code", "known_error": "In our tests on 61 crystals, our DFT code and VASP agreed within 0.05 eV on a centre and 1 point on a share nine times in ten, but another choice of orbitals often changes a share by 10 to 60% of itself, and typically moves a centre by 0.1 eV, or by 0.3 for an early metal's d and 0.7 for a metal's p."}, "notes": ["Our DFT code projects the states on free atoms' orbitals, made orthogonal by Löwdin's method, and our own script averages over energy, so counts and shares are approximate.", "A shell's centre is the mean energy of the middle 80% of its filled states, over all its element's atoms, and its marks are the means around their 10% and 90% points. Its count includes its share of the bonds, so a formally empty shell has one too.", "What a shell has below the lowest energy that is counted, as in the 2s bands of N, O and F, is left out, so its count can be short.", "Energies are from the valence-band top, and states are counted down to −12 eV. A shell may have gaps between its marks, so its centre is a mean and needn't be a level. Weight in a distant band can pull a mark far out, and the centre too.", "The shares of the highest filled and the lowest empty state are means over any states that are degenerate with them. Those within 0.3 eV can differ, since a flatter band nearby can outweigh that state.", "The rest of the states lies in shells that aren't named, such as most elements' outer s, or in no orbital, as between the atoms.", "The remaining notes are on the crystal's structure and ground state.", "The gap in r²SCAN+rVV10 is typically 20 to 30% too narrow, by our tests."], "caution": "The crystal's structure or ground state is in some doubt; see the notes after the results.", "values": {"filled_shells": {"H 1s": {"electrons_per_atom": 0.4, "centre_eV": -6.2, "lower_mark_eV": -6.8, "upper_mark_eV": -3.5}, "O 2p": {"electrons_per_atom": 5.0, "centre_eV": -2.98, "lower_mark_eV": -6.7, "upper_mark_eV": -0.4}}, "shares_within_0.3_eV_of_the_valence_band_top_percent": {"O 2p": 99, "the rest": 1}, "shares_within_0.3_eV_of_the_conduction_band_bottom_percent": {"H 1s": 59, "O 2p": 2, "the rest": 39}, "shares_of_the_highest_filled_state_percent": {"O 2p": 99, "the rest": 1}, "shares_of_the_lowest_empty_state_percent": {"H 1s": 61, "the rest": 39}}, "structure": {"cell": {"a": 4.397, "b": 7.119, "c": 6.541}, "sites": [["H", "4a", -0.0162, 0, 0], ["H", "4b", 0, 0.1587, 0.25], ["H", "8c", 0.1957, 0.2246, 0.4793], ["O", "8c", -0.0101, 0.1581, 0.0658]], "relaxed_in": "r²SCAN+rVV10", "starting_structure": "a calculated one from the Materials Project"}, "ground_state": {"method": "r²SCAN+rVV10", "program": "our DFT code", "energy_above_hull_meV_per_atom": 57, "magnetic_order": "none"}, "notes_on_the_results": {"notes": ["The remaining notes are on the crystal's structure and ground state.", "The crystal's relaxation moved far from the starting structure.", "The crystal lies 57 meV per atom above another structure of this formula, one from the Materials Project in space group R-3, made of separate H₂O molecules."]}, "run_times": {"this_property": ["Our DFT code, r²SCAN+rVV10 single point with density of states (12 atoms, 196 k-points, 2,025-point k-mesh for the density of states): 9 s on 16 vCPUs (AMD EPYC)."]}}